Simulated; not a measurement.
{"formula": "Y3In3HfSe8", "space_group": "R-3m", "property": "Seebeck coefficient against doping and temperature", "of": {"carriers": "electrons"}, "method": {"name": "Boltzmann equation at a constant relaxation time, on HSE06's bands with spin–orbit coupling, as our own script fitted them to its levels and r²SCAN's", "program": "The DFT code and BoltzTraP2 26.3.1", "known_error": "In our tests on 16 doped crystals with gaps under 1 eV in r²SCAN, it missed 66 measured coefficients by 20 μV/K in the median, and nine in ten by under 70."}, "notes": ["BoltzTraP2 interpolated the bands from 99 k-points that symmetry leaves distinct, and misses further points near the edges by about 1 meV.", "The undoped values hang on the gap, and the coefficient above all on the assumption that electrons and holes have the same relaxation time. At 300 and 600 K they hold only for a perfect crystal, since a real one's defects can outnumber so few carriers. At 300 K the coefficient can be tens of μV/K off, since the sums count no state over 18 kT from the Fermi level.", "Each mass is that of one parabolic band with as many electrons and the same conductivity or Seebeck coefficient. Those are of the electrons alone, and count the undoped crystal's own among them.", "While one sign of carrier conducts, the coefficient depends on how the relaxation time changes with energy, and not on its length. The second set of values has scattering in proportion to the density of states, which in doped crystals missed measurements by more, nearly always falling short, and sometimes had the wrong sign.", "The highest power factor is sought among the dopings of 10¹⁷ to 10²¹ per cm³ that give the coefficient the carriers' own sign, and leave the Fermi level within 0.5 eV of the gap.", "Doping only moves the Fermi level in the static crystal's bands, which is crude at 10²¹ per cm³. Phonon drag and polarons are left out, and whether the crystal can be so doped or so heated isn't calculated."], "caution": "Some of these results are doubtful; see the notes after them.", "values": {"net_doping_per_cm3": [1e+18, 1e+19, 1e+20, 1e+21], "seebeck_coefficient_microvolt_per_K": {"300 K": [-483, -287, -112, -20], "600 K": [-538, -364, -173, -48], "900 K": [-16, -380, -216, -79]}, "seebeck_coefficient_with_scattering_by_density_of_states_microvolt_per_K": {"300 K": [-434, -241, -84, 10], "600 K": [-399, -325, -143, 7], "900 K": [310, -231, -177, -7]}, "seebeck_coefficient_by_axis_microvolt_per_K": {"a": {"300 K": [-483, -288, -112, -19], "600 K": [-553, -365, -174, -46], "900 K": [-250, -398, -216, -76]}, "c": {"300 K": [-465, -267, -70, -124], "600 K": [-40, -315, -128, -184], "900 K": [478, 153, -208, -204]}}, "conductivity_over_relaxation_time_1e18_per_ohm_m_s": {"300 K": [0.05, 0.5, 4.6, 28], "600 K": [0.046, 0.44, 4.2, 27], "900 K": [0.14, 0.41, 3.8, 26]}, "conductivity_over_relaxation_time_by_axis_1e18_per_ohm_m_s": {"a": {"300 K": [0.073, 0.73, 6.8, 41], "600 K": [0.066, 0.65, 6.2, 40], "900 K": [0.14, 0.6, 5.6, 39]}, "c": {"300 K": [0.0036, 0.036, 0.27, 0.89], "600 K": [0.0039, 0.025, 0.2, 1.4], "900 K": [0.13, 0.04, 0.17, 1.9]}}, "undoped_seebeck_coefficient_microvolt_per_K": {"300 K": 417, "600 K": 231, "900 K": 172}, "undoped_seebeck_coefficient_with_scattering_by_density_of_states_microvolt_per_K": {"300 K": 939, "600 K": 499, "900 K": 349}, "undoped_seebeck_coefficient_by_axis_microvolt_per_K": {"a": {"300 K": -126, "600 K": -80, "900 K": -56}, "c": {"300 K": 1086, "600 K": 613, "900 K": 454}}, "undoped_conductivity_over_relaxation_time_1e18_per_ohm_m_s": {"300 K": 1.4e-05, "600 K": 0.013, "900 K": 0.15}, "undoped_conductivity_over_relaxation_time_by_axis_1e18_per_ohm_m_s": {"a": {"300 K": 1.2e-05, "600 K": 0.01, "900 K": 0.13}, "c": {"300 K": 1.9e-05, "600 K": 0.017, "900 K": 0.2}}, "undoped_carriers_of_each_sign_per_cm3": {"300 K": 82000000000000.0, "600 K": 8e+16, "900 K": 1e+18}, "fermi_level_above_the_conduction_band_bottom_eV": {"300 K": [-0.08, -0.02, 0.07, 0.38], "600 K": [-0.22, -0.1, 0.04, 0.36], "900 K": [-0.34, -0.19, 0.0, 0.34]}, "conductivity_mass_in_electron_masses": {"300 K": [0.56, 0.57, 0.61, 1.0], "600 K": [0.63, 0.64, 0.67, 1.0], "900 K": [0.71, 0.71, 0.74, 1.1]}, "seebeck_mass_in_electron_masses": {"300 K": [0.92, 0.92, 0.89, 0.66], "600 K": [0.85, 0.85, 0.81, 0.81], "900 K": [0.81, 0.81, 0.79, 0.91]}, "highest_power_factor_over_relaxation_time_1e10_W_per_m_K2_s": {"300 K": 6.1, "600 K": 13, "900 K": 19}, "doping_at_that_power_factor_per_cm3": {"300 K": 6e+19, "600 K": 1e+20, "900 K": 2e+20}, "seebeck_coefficient_at_that_power_factor_microvolt_per_K": {"300 K": -151, "600 K": -167, "900 K": -165}, "gap_of_these_bands_eV": 0.6}, "structure": {"cell": {"a": 8.061, "c": 23.005}, "sites": [["Y", "9d", 0.5, 0, 0.5], ["In", "9e", 0.5, 0, 0], ["Hf", "3b", 0, 0, 0.5], ["Se", "6c", 0, 0, 0.2371], ["Se", "18h", 0.1578, 0.8422, 0.5682]], "relaxed_in": "r²SCAN+rVV10", "starting_structure": "a calculated one from the Alexandria database"}, "ground_state": {"method": "r²SCAN+rVV10", "program": "dft", "energy_above_hull_meV_per_atom": 38, "magnetic_order": "none"}, "notes_on_the_results": {"notes": ["The bands are r²SCAN's, corrected by a fit to HSE06's own levels at 34 k-points. Near the edges the fit misses a point that is left out of it by about 2 meV, on average.", "The bands have a gap of 0.60 eV, against a gap of 0.32 eV in r²SCAN with spin–orbit coupling. HSE06 was made self-consistent on a thin k-mesh, which can widen a narrow gap by about 0.05 eV.", "Within 0.3 eV of their bottom, the conduction bands have minima at the zone-boundary point k = (0, 0, 1.5) (one valley). Here k is in the reciprocal axes of the conventional cell. Valleys with a barrier of under 15 meV between them count as one.", "The undoped crystal's own electrons and holes change the coefficient by 10 μV/K or more up to 10¹⁸ per cm³ at 600 K and up to 10¹⁹ at 900 K, and the second set's often at heavier doping and lower temperature too. Those values hang on the gap, and on giving electrons and holes the same relaxation time.", "The values without an axis are for grains of all orientations side by side. It can conduct under 5% as well along c as it does at best, so the coefficient there is of little use, and a few carriers of the other sign can set it.", "The remaining notes are on the crystal's structure and ground state.", "In r²SCAN+rVV10, a gap as narrow as this crystal's is often half the real one, or less."]}, "run_times": {"this_property": ["r²SCAN single point, 2 runs (15 atoms): 9 s (25 k-points) and 16 s (108 k-points) on 4 vCPUs (AMD EPYC).", "r²SCAN single point with band energies (15 atoms, 4×4×4 k-mesh, bands at 52 k-points): 16 s on 16 vCPUs (AMD EPYC).", "r²SCAN single point with band energies (15 atoms, 4×4×4 k-mesh, bands at 22 k-points): 30 s on 4 vCPUs (AMD EPYC).", "r²SCAN+SOC single point with band energies, 8 runs (15 atoms, 4×4×4 k-mesh): from 16 s (bands at 4 k-points) to 78 s (bands at 12 k-points) on 16 vCPUs, summing to 6.1 min.", "Gaussian-process model of a hybrid's correction to the bands, 3 runs: 1 s each on 4 vCPUs (Intel Xeon), summing to 3 s.", "HSE06+SOC single point with band energies, 4 runs (15 atoms, 2×2×2 k-mesh, light settings): from 4.0 min (bands at 6 k-points) to 6.7 min (bands at 9 k-points) on 32 vCPUs (Intel Xeon), summing to 22 min.", "BoltzTraP2, band interpolation and Boltzmann transport (15 atoms, 8 bands, 99 irreducible k-points): 5 s on 4 vCPUs (Intel Xeon).", "BoltzTraP2, band interpolation and search for valleys (15 atoms, 8 bands, 99 irreducible k-points): 4 s on 4 vCPUs (Intel Xeon).", "Together these used 13 vCPU-hours."]}}